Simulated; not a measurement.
{"formula": "NbS2", "space_group": "R3m", "property": "relaxed structure and formation energy", "method": {"name": "r²SCAN+rVV10", "program": "dft", "known_error": "On layered crystals in our tests, it missed measured formation enthalpies by 0.08 eV per atom and volumes by 1.9% on average. Its competing phases and elements may have used any of our builds. Put on one zero, their energies agreed within 0.13 meV per atom in nine of ten, but about one magnetic run in fifty ended in another state."}, "notes": ["The hull is built from a list of measured and predicted phases of these elements, in the same method. Most of those were relaxed by a learned potential and then loosely by DFT, which in a few left the potential's cell as it was.", "In our tests the cohesive energies of 22 transition metals missed by 0.4 eV per atom on average, and a compound carries its elements' errors in proportion.", "The states at the Fermi level are averaged over about 0.1 eV.", "A label such as Nb1 counts that element's sites, in the structure's order.", "The formation energy is relative to bcc Nb and orthorhombic S₈.", "r²SCAN+rVV10 can give a metal moments that are too large, or that the real one lacks, and can choose the wrong order."], "values": {"formation_energy_eV_per_atom": -1.197, "energy_above_hull_meV_per_atom": 28, "cohesive_energy_eV_per_atom": 5.51, "band_gap_eV": 0.0, "states_at_fermi_level_per_eV_per_atom": 0.51, "unenhanced_sommerfeld_coefficient_mJ_per_K2_per_mol_of_atoms": 1.19, "density_g_per_cm3": 4.43, "volume_Å3_per_atom": 19.61, "magnetic_order": "antiferromagnetic", "kind_of_order_is_decided_in_this_method": true, "net_moment_μB_per_formula_unit": 0.0, "dimensions_of_bonding": 2, "is_polar": true, "nearest_neighbours_Å": {"Nb–S": 2.47}, "neighbours": {"Nb1 and Nb3": "6 S at 2.47 to 2.48 Å [NbS₆ octahedron, angles 86 to 94°]", "Nb2": "6 S (3 at 2.48 and 3 at 2.49 Å) and 6 Nb at 3.36 Å [NbS₆ trigonal prism]", "S1, S2, S3, S4, S5 and S6": "3 Nb at 2.47 to 2.49 Å"}, "lowest_mixture_of_other_formulas": [{"formula": "Nb25S48", "space_group": "Cm", "share_of_atoms": 0.901, "formation_energy_eV_per_atom": -1.252, "structure_is_from": "the Materials Project"}, {"formula": "NbS3", "space_group": "P2_1/m", "share_of_atoms": 0.099, "formation_energy_eV_per_atom": -0.973, "structure_is_from": "the Materials Project"}], "energy_above_that_mixture_meV_per_atom": 27}, "measured": ["Measured on NbS2 (phase not stated): Sommerfeld coefficient 3.57 mJ/(K²·mol of atoms).", "Measured on NbS2 (2H, P63/mmc): Sommerfeld coefficient 6 mJ/(K²·mol of atoms) (approximate value).", "Measured on NbS2 (2H, P63/mmc): band gap 0 eV (a metal, no gap).", "Measured on NbS2 (phase not stated): cohesive energy 5.68 eV per atom.", "Measured on NbS2 (phase not stated): density 4.4 g/cm³.", "Measured on NbS2 (rhombohedral, R3m): density 4.4 g/cm³ (298 K).", "Measured on NbS2 (phase not stated): formation enthalpy -356 kJ/mol (298.15 K).", "Measured on NbS2 (phase not stated): formation enthalpy -356 kJ/mol, or -1.23 eV/atom (298.15 K)."], "structure": {"cell": {"a": 3.362, "c": 54.095}, "sites": [["Nb", "3a", 0, 0, 0], ["Nb", "3a", 0, 0, 0.1097], ["Nb", "3a", 0, 0, 0.5539], ["S", "3a", 0, 0, 0.1922], ["S", "3a", 0, 0, 0.3616], ["S", "3a", 0, 0, 0.6383], ["S", "3a", 0, 0, 0.7478], ["S", "3a", 0, 0, 0.8051], ["S", "3a", 0, 0, 0.9156]], "relaxed_in": "r²SCAN+rVV10", "before_relaxation": {"source": "a calculated one from the Alexandria database", "space_group": "P1", "cell": {"a": 3.375, "b": 3.375, "c": 19.889, "alpha": 94.51, "beta": 90.06, "gamma": 119.99}, "sites": [["Nb", "1a", 0, 0, 0], ["Nb", "1a", 0.0477, 0.189, 0.3256], ["Nb", "1a", 0.4102, 0.1701, 0.6654], ["S", "1a", 0.0519, 0.4545, 0.5869], ["S", "1a", 0.3085, 0.6174, 0.9212], ["S", "1a", 0.3582, 0.7156, 0.0787], ["S", "1a", 0.4057, 0.9045, 0.4041], ["S", "1a", 0.6897, 0.4738, 0.2474], ["S", "1a", 0.7686, 0.8853, 0.7436]]}}, "notes_on_the_results": {"notes": ["DFT reaches this structure both by itself and after a learned potential has taken the relaxation's first steps. No distortion of lower symmetry was looked for, except any that an order of spins or orbitals brings, so the crystal may be unstable against one.", "The crystal's relaxation began in space group P1 with 9 atoms in the primitive cell, and ended within 0.03 Å of the higher symmetry of space group R3m.", "Through its 6 S, each Nb shares edges with 6 Nb.", "The strongest bonds, judged by their lengths, form layers, and the shortest contact between those is S–S at 3.46 Å.", "The crystal lies 28 meV per atom above another structure of this formula, one from the Materials Project in space group P6_3/mmc. That structure has a formation energy of −1.225 eV per atom and 19.4 Å³ per atom, and is listed with 6 atoms in its primitive cell. On its own mesh of k-points, that structure's gap is zero in r²SCAN+rVV10 (a full calculation may find another magnetic order, and a gap that differs by about 1 eV). The Materials Project or the COD lists a sample in that space group."]}, "run_times": {"relaxation_and_ground_state": ["The learned potential PET-MAD, first guess at the structure, which DFT may not use (9 atoms): 15 s on 4 vCPUs (Intel Xeon).", "r²SCAN+rVV10 single point, 2 runs (9 atoms, 56 k-points, spin-polarised): 22 to 24 s each on 4 vCPUs (AMD EPYC).", "r²SCAN+rVV10 single point, 19 runs (light settings): from 5 s (9 atoms, 198 k-points) to 7.3 min (36 atoms, 72 k-points, spin-polarised) on 16 vCPUs (AMD EPYC), summing to 15 min.", "r²SCAN+rVV10 relaxation, 10 runs: from 11 s (9 atoms, 96 k-points, spin-polarised, 2 steps) to 6.9 min (36 atoms, 176 k-points, spin-polarised, 4 steps) on 16 vCPUs (AMD EPYC), summing to 19 min.", "r²SCAN+rVV10 single point with band energies (36 atoms, 176 k-points, bands at 193 k-points, spin-polarised): 6.1 min on 16 vCPUs (AMD EPYC).", "Together these used 11 vCPU-hours."]}}